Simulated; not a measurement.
{"material": "amorphous Hf₀.₇Ga₀.₃O₁.₁₃N₀.₄₈ on GaN", "family": "amorphous insulators on GaN and silicon carbide", "design": {"channel": "GaN", "host": "Hf", "guest": "Ga", "share": 0.3, "nitrogen": 0.3}, "what": "one cell of amorphous Hf₀.₇Ga₀.₃O₁.₁₃N₀.₄₈", "formula": "Ga12Hf29N20O46", "method": "Quenched from the melt with the learned potential PET-MAD, which also gave the vibrations, and relaxed with its cell in r²SCAN (our DFT code). The gap with vibrations is from one snapshot, so its difference from the gap at rest is noisy. A gap is at Γ. It passes over one filled level for every 20 anions, and up to as many empty ones that are spread over fewer than ten atoms. The optical permittivity is from r²SCAN in VASP.", "check_against_measurements": {"summary": "Barriers for holes were compared with 18 photoemission values from three groups, mostly of simple oxides on GaN. A change of insulator within one group's values was 0.63 eV off, against 1.03 eV for predicting no change, but among the metal oxides alone it was hardly better than predicting no change. Barriers for electrons failed the same check (1.6 eV off, no better than no change), and oxynitrides, the interface's own dipole and the other properties are unchecked.", "properties": {"barrier for holes": {"bar": "missed, with an error in a change of 0.63 eV, where 0.5 was allowed and predicting no change gives 1.03", "least_change_taken_as_resolved": "0.65 eV"}}, "failed": {"barrier for electrons": "an error in a change of 1.63 eV, against a bar of 0.50 and 1.60 for predicting no change"}}, "known_limit": "Against 12 measured cases on GaN and SiC, ten of this method's conduction edges were within about 0.8 eV, as often high as low. MgO's was about 3 eV too low, and that of an oxide of Al and Ti 1.5 eV too high. So a change in the barrier for electrons between insulators was no better than predicting none.", "caveats": ["By our own rule, a cell is partly crystallised if its cations' strongest Bragg peak is over half a perfect crystal's. Glassy ones have 0.15 to 0.4 of it, and some lie between.", "The hybrid's gaps of these glasses can miss those of real films by about 2 eV either way. Silica's is 9.9 eV against a measured 8.9 (Afanas'ev and Stesmans, 2000), and MgO's barriers on GaN are 2.3 eV for holes and 0.1 for electrons, against a measured 1.2 and 2.8 (Supardan and colleagues, 2019)."], "quench_ps": 14.1, "partly_crystallised": false, "density_g_cm3": 8.143, "optical_permittivity_zz": 4.52, "gap_ev": {"r2scan": 3.254, "hse06": 4.099, "dielectric_dependent_pbe0": 4.596, "dielectric_dependent_pbe0_with_vibrations": 4.585}, "cations": {"Ga": {"anions_around": 4.167, "median_bond_angstrom": 1.934}, "Hf": {"anions_around": 5.828, "median_bond_angstrom": 2.106}}, "largest_force_left_ev_angstrom": 0.043, "structure_from_learned_potential": {"lattice_angstrom": [[11.277, 0.0, 0.0], [0.0, 11.277, 0.0], [0.0, 0.0, 11.277]], "sites_fractional": [["O", 0.399, 0.6493, 0.3846], ["Hf", 0.9567, 0.1817, 0.4695], ["O", 0.502, 0.0475, 0.7033], ["O", 0.1889, 0.8508, 0.372], ["Ga", 0.0481, 0.6024, 0.3375], ["Ga", 0.8567, 0.3969, 0.3027], ["Ga", 0.8899, 0.3903, 0.7274], ["Hf", 0.6777, 0.5963, 0.6717], ["Hf", 0.8388, 0.889, 0.5564], ["Hf", 0.6555, 0.2865, 0.5698], ["N", 0.731, 0.2179, 0.0961], ["N", 0.3159, 0.9696, 0.1779], ["O", 0.6874, 0.9189, 0.8912], ["O", 0.0692, 0.1945, 0.104], ["O", 0.2713, 0.2949, 0.5524], ["O", 0.6364, 0.4376, 0.9997], ["O", 0.0582, 0.162, 0.8281], ["Hf", 0.5535, 0.5276, 0.3383], ["O", 0.9096, 0.7804, 0.9012], ["O", 0.0725, 0.6263, 0.4991], ["O", 0.3122, 0.2323, 0.7742], ["O", 0.6179, 0.1367, 0.8929], ["O", 0.5235, 0.6846, 0.7106], ["Hf", 0.9095, 0.2459, 0.0241], ["O", 0.7339, 0.1853, 0.6768], ["N", 0.864, 0.9706, 0.7142], ["O", 0.2224, 0.9653, 0.6883], ["O", 0.1712, 0.4154, 0.7334], ["N", 0.1002, 0.9067, 0.9376], ["N", 0.314, 0.5523, 0.5866], ["N", 0.1825, 0.5171, 0.2923], ["O", 0.5417, 0.9695, 0.0896], ["Hf", 0.107, 0.3455, 0.2057], ["Hf", 0.2601, 0.5801, 0.1343], ["Hf", 0.2207, 0.8557, 0.8221], ["Hf", 0.0168, 0.79, 0.054], ["O", 0.7504, 0.4343, 0.6301], ["N", 0.8165, 0.8168, 0.3623], ["O", 0.5432, 0.1729, 0.4734], ["Hf", 0.6685, 0.2143, 0.2733], ["O", 0.7849, 0.26, 0.4203], ["Hf", 0.14, 0.2408, 0.693], ["Hf", 0.9792, 0.009, 0.8472], ["O", 0.7099, 0.0439, 0.2394], ["N", 0.8104, 0.7101, 0.6173], ["O", 0.5821, 0.581, 0.5114], ["O", 0.5212, 0.3487, 0.662], ["Hf", 0.4038, 0.8633, 0.0381], ["Ga", 0.5175, 0.6406, 0.1275], ["N", 0.9613, 0.5386, 0.6923], ["Hf", 0.1784, 0.9673, 0.5207], ["Hf", 0.3846, 0.3256, 0.1417], ["Ga", 0.4601, 0.0425, 0.2242], ["N", 0.2514, 0.238, 0.26], ["O", 0.3978, 0.5056, 0.8389], ["Hf", 0.7076, 0.0343, 0.0453], ["Hf", 0.1399, 0.5781, 0.6598], ["O", 0.7651, 0.8686, 0.1068], ["Hf", 0.9896, 0.8934, 0.3375], ["O", 0.4209, 0.4053, 0.3937], ["O", 0.003, 0.7306, 0.2445], ["Hf", 0.6739, 0.8665, 0.2714], ["Hf", 0.7288, 0.7597, 0.9634], ["O", 0.3511, 0.9857, 0.9099], ["N", 0.4411, 0.4961, 0.1712], ["N", 0.5126, 0.9274, 0.3442], ["Hf", 0.4935, 0.9864, 0.5239], ["Ga", 0.4622, 0.6495, 0.8612], ["O", 0.0939, 0.1171, 0.5702], ["O", 0.331, 0.0583, 0.4661], ["Ga", 0.6162, 0.2796, 0.9882], ["O", 0.6761, 0.4044, 0.2931], ["N", 0.5504, 0.7193, 0.9866], ["O", 0.1309, 0.723, 0.7489], ["Hf", 0.6899, 0.0276, 0.743], ["Ga", 0.4355, 0.6707, 0.5615], ["Hf", 0.7986, 0.4899, 0.9922], ["Ga", 0.9058, 0.5921, 0.5354], ["Ga", 0.8958, 0.6742, 0.7728], ["Hf", 0.3603, 0.4043, 0.7029], ["N", 0.4918, 0.205, 0.2419], ["N", 0.8712, 0.3568, 0.8888], ["N", 0.3651, 0.7317, 0.1615], ["Hf", 0.4293, 0.1262, 0.8473], ["Ga", 0.2962, 0.5161, 0.4213], ["O", 0.3955, 0.8321, 0.5323], ["N", 0.8846, 0.5489, 0.3697], ["Hf", 0.3634, 0.2327, 0.4147], ["N", 0.9185, 0.3922, 0.1411], ["N", 0.7512, 0.6076, 0.8482], ["O", 0.8304, 0.647, 0.0908], ["O", 0.0333, 0.9408, 0.1665], ["Ga", 0.8118, 0.6661, 0.2644], ["O", 0.1312, 0.6621, 0.0467], ["O", 0.8732, 0.0674, 0.9741], ["O", 0.0869, 0.0595, 0.3587], ["O", 0.0206, 0.8721, 0.5187], ["Hf", 0.1642, 0.069, 0.1987], ["O", 0.8753, 0.0282, 0.437], ["O", 0.9711, 0.2916, 0.6214], ["Hf", 0.355, 0.8209, 0.3235], ["O", 0.3393, 0.7531, 0.9025], ["O", 0.4489, 0.2531, 0.9901], ["O", 0.2288, 0.4073, 0.0805], ["O", 0.0046, 0.3074, 0.3528], ["O", 0.6618, 0.9419, 0.5791], ["N", 0.6315, 0.676, 0.2526]]}, "structure_after_r2scan": {"lattice_angstrom": [[11.276, -0.087, -0.155], [-0.087, 11.33, -0.201], [-0.155, -0.201, 11.226]], "sites_fractional": [["O", 0.3977, 0.6501, 0.3813], ["Hf", 0.952, 0.1816, 0.4672], ["O", 0.4997, 0.0385, 0.7138], ["O", 0.1855, 0.8504, 0.3721], ["Ga", 0.0512, 0.6074, 0.3352], ["Ga", 0.8598, 0.4104, 0.2791], ["Ga", 0.9002, 0.3952, 0.7228], ["Hf", 0.6657, 0.5771, 0.6658], ["Hf", 0.8356, 0.8829, 0.5565], ["Hf", 0.6571, 0.2849, 0.5824], ["N", 0.7384, 0.2167, 0.1042], ["N", 0.3132, 0.9662, 0.1824], ["O", 0.6833, 0.9161, 0.8907], ["O", 0.065, 0.1903, 0.1014], ["O", 0.2799, 0.2952, 0.5566], ["O", 0.6469, 0.4357, 0.0059], ["O", 0.0584, 0.1643, 0.8324], ["Hf", 0.5587, 0.5264, 0.3317], ["O", 0.9057, 0.7827, 0.8959], ["O", 0.0726, 0.6223, 0.4986], ["O", 0.3258, 0.2383, 0.7742], ["O", 0.6142, 0.1324, 0.9066], ["O", 0.5206, 0.6797, 0.7088], ["Hf", 0.912, 0.2478, 0.014], ["O", 0.7194, 0.1927, 0.7036], ["N", 0.8626, 0.9716, 0.7159], ["O", 0.2184, 0.9857, 0.695], ["O", 0.175, 0.4147, 0.7293], ["N", 0.1017, 0.9032, 0.9383], ["N", 0.3163, 0.5486, 0.5805], ["N", 0.1804, 0.5175, 0.2851], ["O", 0.5439, 0.9636, 0.0981], ["Hf", 0.108, 0.3407, 0.2065], ["Hf", 0.2585, 0.573, 0.1257], ["Hf", 0.2243, 0.8687, 0.8206], ["Hf", 0.0151, 0.7836, 0.0508], ["O", 0.7656, 0.4329, 0.6146], ["N", 0.8149, 0.8171, 0.3604], ["O", 0.526, 0.1763, 0.5033], ["Hf", 0.6753, 0.2113, 0.2802], ["O", 0.7677, 0.2343, 0.4436], ["Hf", 0.1451, 0.2389, 0.6991], ["Hf", 0.9813, 0.0084, 0.8506], ["O", 0.7136, 0.042, 0.2429], ["N", 0.8028, 0.7041, 0.6121], ["O", 0.5806, 0.589, 0.5016], ["O", 0.5416, 0.4025, 0.6628], ["Hf", 0.4021, 0.8617, 0.0419], ["Ga", 0.5162, 0.6378, 0.1226], ["N", 0.9666, 0.5451, 0.6933], ["Hf", 0.1761, 0.9703, 0.5231], ["Hf", 0.3856, 0.3231, 0.1557], ["Ga", 0.4603, 0.0389, 0.2314], ["N", 0.2468, 0.2341, 0.263], ["O", 0.3841, 0.5124, 0.8446], ["Hf", 0.7091, 0.0322, 0.0499], ["Hf", 0.1452, 0.5786, 0.6568], ["O", 0.7625, 0.8667, 0.1072], ["Hf", 0.987, 0.8948, 0.3369], ["O", 0.4184, 0.4007, 0.3792], ["O", 0.0028, 0.7307, 0.2422], ["Hf", 0.6705, 0.8661, 0.2697], ["Hf", 0.7254, 0.7595, 0.9595], ["O", 0.3493, 0.9928, 0.9214], ["N", 0.442, 0.4955, 0.169], ["N", 0.5125, 0.925, 0.3485], ["Hf", 0.4907, 0.9875, 0.5312], ["Ga", 0.458, 0.6541, 0.8575], ["O", 0.0972, 0.124, 0.564], ["O", 0.3279, 0.0535, 0.4622], ["Ga", 0.619, 0.2789, 0.0028], ["O", 0.6867, 0.4, 0.2978], ["N", 0.5496, 0.7188, 0.9871], ["O", 0.1544, 0.7321, 0.7314], ["Hf", 0.691, 0.0263, 0.7488], ["Ga", 0.4327, 0.6735, 0.5583], ["Hf", 0.8055, 0.4925, 0.9817], ["Ga", 0.9031, 0.5901, 0.5327], ["Ga", 0.8851, 0.6736, 0.7661], ["Hf", 0.3658, 0.4089, 0.7016], ["N", 0.4952, 0.2004, 0.2554], ["N", 0.875, 0.3568, 0.88], ["N", 0.3638, 0.7282, 0.1589], ["Hf", 0.4303, 0.1256, 0.8554], ["Ga", 0.2989, 0.5146, 0.4133], ["O", 0.3912, 0.8342, 0.5359], ["N", 0.8872, 0.5552, 0.3611], ["Hf", 0.3631, 0.2281, 0.4204], ["N", 0.9256, 0.4001, 0.125], ["N", 0.7462, 0.6033, 0.8419], ["O", 0.8371, 0.6527, 0.0824], ["O", 0.0283, 0.9356, 0.1634], ["Ga", 0.8136, 0.6701, 0.2597], ["O", 0.1282, 0.6551, 0.0424], ["O", 0.8691, 0.0672, 0.9699], ["O", 0.0834, 0.0592, 0.3551], ["O", 0.0193, 0.8736, 0.5195], ["Hf", 0.1598, 0.0643, 0.1959], ["O", 0.8773, 0.0238, 0.4411], ["O", 0.9761, 0.2898, 0.6213], ["Hf", 0.3505, 0.8206, 0.3242], ["O", 0.3414, 0.763, 0.8954], ["O", 0.4511, 0.2527, 0.0037], ["O", 0.2298, 0.3953, 0.0832], ["O", 0.981, 0.3021, 0.3398], ["O", 0.662, 0.9454, 0.5796], ["N", 0.6346, 0.6712, 0.2478]]}, "run_times": ["r²SCAN and HSE06 on the channel's crystal in our DFT code (4 atoms): 11 s on 16 vCPUs (Intel Xeon).", "melt, quench and vibrations of the glass with PET-MAD, 6 runs (107 atoms): 1,888 to 2,049 s each on 4 vCPUs (AMD EPYC).", "r²SCAN relaxation of the glass in our DFT code, 6 runs (107 atoms): 468 to 764 s each on 16 vCPUs (Intel Xeon).", "levels of the glass in our DFT code, once with HSE06 and twice with dielectric-dependent PBE0, 6 runs (107 atoms): 777 to 1,648 s each on 16 vCPUs (Intel Xeon).", "melt and quench of the insulator on the channel with PET-MAD, 10 runs (288 atoms): 1,226 to 1,923 s each on 16 vCPUs (AMD EPYC, Intel Xeon).", "r²SCAN relaxation of the stack in our DFT code, 10 runs (378 atoms): 568 to 1,302 s each on 16 vCPUs (Intel Xeon)."]}